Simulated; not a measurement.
{"formula": "AgFeCr4Se8", "space_group": "F-43m", "property": "band gap", "method": {"name": "HSE06, without phonons or spin–orbit coupling", "program": "dft", "known_error": "In our tests on 44 magnetic insulators of 3d metals, HSE06 missed the measured gap, mostly an edge of absorption, by 0.7 eV on average, and was usually too wide."}, "notes": ["The least direct gap is taken within one spin.", "HSE06 can open a false gap in a magnetic chalcogenide, pnictide or intermetallic compound of V, Cr, Fe, Co or Ni that is really a metal, or make a real gap far too wide: in one of our tests three times the measured one.", "The remaining notes are on the crystal's structure and ground state.", "r²SCAN's large moments can open a gap in a chalcogenide or pnictide of Fe, Co or Ni that is really a metal, as FeSe is, though a real gap may also be over twice as wide.", "r²SCAN can choose the wrong magnetic order, or give one to a crystal that really has none."], "values": {"band_gap_eV": 0.65, "gap_type": "between opposite spins", "valence_top_at": "Γ", "conduction_bottom_at": "X", "least_direct_gap_eV": 1.33, "least_direct_gap_at": "X"}, "structure": {"cell": {"a": 10.6}, "sites": [["Ag", "4a", 0, 0, 0], ["Fe", "4c", 0.25, 0.25, 0.25], ["Cr", "16e", 0.6268, 0.6268, 0.6268], ["Se", "16e", 0.3826, 0.3826, 0.3826], ["Se", "16e", 0.8614, 0.8614, 0.8614]], "relaxed_in": "r²SCAN", "starting_structure": "a calculated one, made by putting other elements into a structure from the Materials Project or the Crystallography Open Database and relaxing it with the learned potential PET-OMat"}, "ground_state": {"method": "r²SCAN", "program": "dft", "energy_above_hull_meV_per_atom": 0, "band_gap_eV": 0.21, "magnetic_order": "ferrimagnetic"}, "notes_on_the_results": {"notes": ["The valence top is in the minority spin, and the conduction bottom in the other."]}, "run_times": {"this_property": ["HSE06 single point with band energies (14 atoms, 3×3×3 k-mesh, bands at 5 k-points, spin-polarised): 1.9 min on 16 vCPUs (AMD EPYC).", "PBEsol+U single point, 6 runs (14 atoms, 2×2×2 k-mesh, spin-polarised): 8 s to 16 min each on 4 vCPUs, summing to 24 min.", "PBEsol+U search for the lowest filling of the orbitals (14 atoms, 2×2×2 k-mesh, spin-polarised, light settings): 5.7 min on 4 vCPUs (Intel Xeon Platinum 8488C).", "PBEsol+U single point, 2 runs (14 atoms, 2×2×2 k-mesh, spin-polarised): 6 to 23 s each on 4 vCPUs (Intel Xeon).", "PBEsol+U single point, with its SCF unconverged (14 atoms, 2×2×2 k-mesh, spin-polarised): 99 s on 4 vCPUs (Intel Xeon Platinum 8488C).", "HSE06 single point with band energies (14 atoms, 3×3×3 k-mesh, bands at 5 k-points, spin-polarised): 4.7 min on 16 vCPUs (AMD EPYC).", "Together these used 3.9 vCPU-hours."]}}